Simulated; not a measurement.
{"formula": "Cs2PdAs2", "space_group": "Cmcm", "property": "lattice thermal conductivity", "of": {"temperature_K": 300}, "method": {"name": "the phonons' Boltzmann equation with three-phonon, four-phonon and isotope scattering, and wave-like tunnelling between branches, on forces from r²SCAN+rVV10", "program": "The DFT code, phono3py 4.13 and FourPhonon 1.3, with our own scripts for the force constants", "known_error": "In our test of r²SCAN near 300 K on 44 crystals that are bonded in three dimensions, it lay typically 13% above single crystals' measured values and 50% above polycrystals', and one in ten was off by a factor of 2."}, "notes": ["The crystal is taken as perfectly ordered, and any mixing of its elements on one kind of site, as in a solid solution, would usually lower the conductivity, and greatly if their masses differ widely.", "The conductivity is a mean over directions, for the perfect lattice as it is at 0 K, whether or not that survives to this temperature.", "The force constants were fitted to the forces in 128 randomly displaced supercells, with Born charges found by perturbation theory with r²SCAN.", "The strongest bonds set the cubic forces' share, which says little of a loosely held atom.", "The carriers' medians are weighted by the heat that each mode carries, and that of the free path needn't be the product of the other two. These medians follow whichever modes still carry the heat, so more scattering can raise them.", "The carriers' speed along a direction is only its part that way, and the figures that name no direction are of the mean.", "Branches are counted from the lowest at each wavevector.", "The phonons' mesh has 990 wavevectors, and a listed mode's share of the heat is that of all its equivalent wavevectors together. The modes nearest Γ also stand for the longer waves that the mesh misses, so their shares, and those of the lowest frequencies, depend on the mesh. The four-phonon rates are sampled at random, so the lifetime and share of a mode that is scattered mostly that way can be far off.", "Tunnelling between branches is in the conductivity, and is left out of the shares of the heat and of the medians.", "An element's sites are numbered in the order in which the structure lists them.", "Wavevectors q are in the reciprocal axes of the conventional cell. After ≡ comes the shortest equivalent one."], "caution": "The crystal's structure or ground state is in some doubt; see the notes after the results.", "values": {"conductivity_W_per_m_K": 0.7, "conductivity_by_axis_W_per_m_K": {"a": 0.63, "b": 0.47, "c": 1.0}, "isotopically_pure_conductivity_W_per_m_K": 0.71, "conductivity_in_100_nm_grains_W_per_m_K": 0.6, "conductivity_by_axis_within_one_100_nm_grain_W_per_m_K": {"a": 0.55, "b": 0.38, "c": 0.88}, "frequency_below_which_heat_is_carried_in_100_nm_grains_cm-1": {"50%": 31, "90%": 69}, "percent_of_heat_by_the_lowest_three_branches_in_100_nm_grains": 62, "lattice_thermal_diffusivity_mm2_per_s": 0.58, "isochoric_heat_capacity_MJ_per_m3_K": 1.21, "heat_carriers": {"median_free_path_nm": 8.2, "median_speed_km_per_s": 1.2, "median_lifetime_ps": 6.3, "percent_of_heat_capacity_that_carries_half_the_heat": 2.1}, "heat_carriers_along_the_best_direction": {"median_speed_km_per_s": 0.99, "median_lifetime_ps": 5.9, "percent_of_heat_capacity_that_carries_half_the_heat": 2.0}, "heat_carriers_along_the_worst_direction": {"median_speed_km_per_s": 1.0, "median_lifetime_ps": 9.2, "percent_of_heat_capacity_that_carries_half_the_heat": 0.42}, "frequency_below_which_heat_is_carried_cm-1": {"50%": 28, "90%": 66}, "percent_of_heat_by_frequency_cm-1": {"0 to 10": 9, "10 to 20": 23, "20 to 30": 22, "30 to 40": 14, "40 to 50": 8, "50 to 60": 8, "60 to 70": 6, "70 to 80": 3, "80 to 90": 1, "over 90": 4}, "percent_of_heat_by_branch": {"1": 22, "2": 24, "3": 22, "4": 2, "5": 3, "6": 3, "7 to 30": 24}, "modes_that_carry_the_most_heat": [{"branch": 1, "at": "q = (0, 1/5, 0)", "equivalent_wavevectors": 2, "frequency_cm-1": 6, "speed_km_per_s": 1.4, "lifetime_ps": 140, "percent_of_heat": 1.9}, {"branch": 3, "at": "q = (0, 0, 1/11)", "equivalent_wavevectors": 2, "frequency_cm-1": 14, "speed_km_per_s": 2.9, "lifetime_ps": 30, "percent_of_heat": 1.8}, {"branch": 2, "at": "q = (0, 0, 1/11)", "equivalent_wavevectors": 2, "frequency_cm-1": 7, "speed_km_per_s": 1.5, "lifetime_ps": 110, "percent_of_heat": 1.8}, {"branch": 3, "at": "q = (0, 1/5, 1/11)", "equivalent_wavevectors": 4, "frequency_cm-1": 18, "speed_km_per_s": 2.7, "lifetime_ps": 20, "percent_of_heat": 1.8}, {"branch": 3, "at": "q = (1/9, 1/5, 1/11)", "equivalent_wavevectors": 8, "frequency_cm-1": 22, "speed_km_per_s": 2.4, "lifetime_ps": 12, "percent_of_heat": 1.6}, {"branch": 3, "at": "q = (1/9, 0, 0)", "equivalent_wavevectors": 2, "frequency_cm-1": 14, "speed_km_per_s": 2.6, "lifetime_ps": 28, "percent_of_heat": 1.6}, {"branch": 3, "at": "q = (0, 1/5, 0)", "equivalent_wavevectors": 2, "frequency_cm-1": 10, "speed_km_per_s": 2.3, "lifetime_ps": 45, "percent_of_heat": 1.6}, {"branch": 2, "at": "q = (1/9, 1/5, 1/11)", "equivalent_wavevectors": 8, "frequency_cm-1": 14, "speed_km_per_s": 1.7, "lifetime_ps": 19, "percent_of_heat": 1.3}], "heat_capacity_weighted_anharmonic_linewidth_percent_of_frequency": 3.1, "cubic_forces_at_classical_thermal_displacements_percent_of_harmonic": 23, "four_phonon_percent_of_heat_carrying_phonons_scattering": 16, "tunnelling_percent_of_conductivity": 11}, "structure": {"cell": {"a": 6.997, "b": 14.956, "c": 6.332}, "sites": [["Cs", "4c", 0, 0.2081, 0.25], ["Cs", "4c", 0, 0.5893, 0.25], ["Pd", "4a", 0, 0, 0], ["As", "8g", 0.1714, 0.8979, 0.25]], "relaxed_in": "r²SCAN+rVV10", "starting_structure": "a calculated one from the Materials Project"}, "ground_state": {"method": "r²SCAN+rVV10", "program": "dft", "energy_above_hull_meV_per_atom": 0, "magnetic_order": "none"}, "notes_on_the_results": {"notes": ["The conductivity would be 21% higher without four-phonon scattering, and unchanged in the relaxation-time approximation.", "Our own correction for the longest sound waves, which phono3py's mesh samples poorly, gives 8% of the conductivity.", "The grains' walls are taken to scatter every phonon. The conductivity in grains includes 0.08 W/(m K) of tunnelling, which was calculated again with the walls' scattering added to the modes' widths. The values by axis within one grain include tunnelling.", "Tunnelling isn't calculated again for the mean values without four-phonon scattering and with one isotope of each element, but is held at 0.08 W/(m K).", "By the fitted force constants, the lowest optical mode at Γ is 41 cm⁻¹, moving the atoms mostly along a, with 87% of its kinetic energy on Cs (57% on Cs2 and 30% on Cs1) and 13% on As; and the lowest mode of the waves that double the cell, at the zone-boundary point q = (1, 0, 0) ≡ (0, 1, 0), is 23 cm⁻¹, moving the atoms mostly along c, with 40% of its kinetic energy on Cs (20% on Cs1 and 20% on Cs2), 34% on As and 26% on Pd. Under 40 cm⁻¹ the fit can be off by tens of cm⁻¹, and can hide a weak instability. A mode can be low because its atoms are heavy, so these shares needn't show which atom is held most loosely.", "A separate calculation of its harmonic spectrum, by frozen waves, found no imaginary mode at its own wavevectors.", "The remaining notes are on the crystal's structure and ground state.", "At its size, the gap in r²SCAN+rVV10 is typically 20 to 40% too narrow, by our tests, and can be under half the real one."]}, "run_times": {"this_property": ["Drawing of randomly displaced supercells: 1 s on 4 vCPUs (Intel Xeon).", "r²SCAN+rVV10 single point, 132 runs: from 7 s (30 atoms, 6 k-points) to 38 s (50 atoms, 12 k-points) on 16 vCPUs, summing to 39 min.", "r²SCAN DFPT permittivity and Born charges with their ground state (10 atoms, 90 k-points, further k-points of its own for the field's response): 61 s on 16 vCPUs (AMD EPYC).", "phono3py and FourPhonon, phonon Boltzmann transport with three-phonon scattering and randomly sampled four-phonon processes, after a fit of force constants to given forces (10 atoms, 990 three-phonon q-points): 3.3 min on 16 vCPUs (Intel Xeon).", "Together these used 12 vCPU-hours."]}}